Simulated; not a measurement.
{"formula": "Ti2Ir2BiSb", "space_group": "Pm", "property": "Mössbauer parameters", "of": {"nucleus": "193Ir"}, "method": {"name": "r²SCAN", "program": "dft", "known_error": "These runs use's own PAW data, which differ from the ground state's."}, "notes": ["Spin–orbit coupling is left out, which can move the gradients at and beside Ir, Bi and Sb. In our tests it moved some heavy elements' by next to nothing, and Bi's in Bi₂Se₃ by over half.", "Where the asymmetry is near 1, the signs and Vzz's axis say little.", "The remaining notes are on the crystal's structure and ground state.", "With spin–orbit coupling a gap in r²SCAN is usually too narrow, so it needn't be nearer the real one than the gap without."], "caution": "The crystal's structure or ground state is in some doubt; see the notes after the results.", "values": {"sites": {"Ir1": {"isomer_shift_mm_per_s": 0.52, "quadrupole_splitting_mm_per_s": 0.79, "Vzz_1e21_V_per_m2": 5.09, "asymmetry": 0.06, "Vzz_axis": "along a (along its bonds to Bi and Ti)"}, "Ir2": {"isomer_shift_mm_per_s": 0.53, "quadrupole_splitting_mm_per_s": 0.76, "Vzz_1e21_V_per_m2": 4.9, "asymmetry": 0.1, "Vzz_axis": "along c (along its bonds to Bi and Ti)"}, "Ir3": {"isomer_shift_mm_per_s": 0.5, "quadrupole_splitting_mm_per_s": -0.99, "Vzz_1e21_V_per_m2": -5.86, "asymmetry": 0.77, "Vzz_axis": "along b"}, "Ir4": {"isomer_shift_mm_per_s": 0.38, "quadrupole_splitting_mm_per_s": 0.16, "Vzz_1e21_V_per_m2": 1.03, "asymmetry": 0.18, "Vzz_axis": "at 58° to its shortest bond (to Bi)"}, "Ir5": {"isomer_shift_mm_per_s": 0.47, "quadrupole_splitting_mm_per_s": -0.6, "Vzz_1e21_V_per_m2": -3.89, "asymmetry": 0.04, "Vzz_axis": "along c (along its bonds to Sb and Ti)"}, "Ir6": {"isomer_shift_mm_per_s": 0.47, "quadrupole_splitting_mm_per_s": -0.91, "Vzz_1e21_V_per_m2": -5.22, "asymmetry": 0.93, "Vzz_axis": "at 27° to its shortest bond (to Sb)"}, "Ir7": {"isomer_shift_mm_per_s": 0.47, "quadrupole_splitting_mm_per_s": 0.93, "Vzz_1e21_V_per_m2": 5.3, "asymmetry": 0.93, "Vzz_axis": "along b"}, "Ir8": {"isomer_shift_mm_per_s": 0.56, "quadrupole_splitting_mm_per_s": 0.8, "Vzz_1e21_V_per_m2": 5.2, "asymmetry": 0.12, "Vzz_axis": "along c (along its bonds to Bi and Ti)"}}, "mean_isomer_shift_mm_per_s": 0.49}, "structure": {"cell": {"a": 10.741, "b": 4.38, "c": 10.758, "beta": 109.5}, "sites": [["Ti", "1a", 0, 0, 0], ["Ti", "1a", 0.246, 0, 0.7508], ["Ti", "1a", 0.497, 0, 0.503], ["Ti", "1a", 0.7477, 0, 0.2569], ["Ti", "1b", 0.1228, 0.5, 0.3825], ["Ti", "1b", 0.3727, 0.5, 0.1272], ["Ti", "1b", 0.6209, 0.5, 0.8759], ["Ti", "1b", 0.8743, 0.5, 0.6267], ["Ir", "1a", 0.0021, 0, 0.7515], ["Ir", "1a", 0.2452, 0, 0.507], ["Ir", "1a", 0.5034, 0, 0.2582], ["Ir", "1a", 0.7473, 0, 0.0021], ["Ir", "1b", 0.1246, 0.5, 0.1211], ["Ir", "1b", 0.368, 0.5, 0.8726], ["Ir", "1b", 0.6163, 0.5, 0.6226], ["Ir", "1b", 0.8735, 0.5, 0.3851], ["Bi", "1a", 0.2482, 0, 0.2545], ["Bi", "1a", 0.4966, 0, 0.003], ["Bi", "1a", 0.7481, 0, 0.7512], ["Bi", "1b", 0.8746, 0.5, 0.1305], ["Sb", "1a", 0.9972, 0, 0.5034], ["Sb", "1b", 0.1225, 0.5, 0.8752], ["Sb", "1b", 0.3713, 0.5, 0.6272], ["Sb", "1b", 0.6229, 0.5, 0.3789]], "relaxed_in": "r²SCAN", "starting_structure": "a calculated one from the Open Quantum Materials Database"}, "ground_state": {"method": "r²SCAN", "program": "dft", "energy_above_hull_meV_per_atom": 40, "magnetic_order": "none"}, "notes_on_the_results": {"notes": ["The parameters are for atoms at rest. Velocities are for the γ ray of 73 keV. The splitting has the sign of eQVzz, for the ground level's tabulated quadrupole moment Q of +751 mb (Stone, IAEA, INDC(NDS)-0833, 2021). A site's number counts its element's sites in the structure's order.", "By Löwdin's projections in the DFT code, Ir3's d orbitals hold 8.18 electrons, and dxy + dx²−y² − (dxz + dyz)/2 − dz² is −0.01, with z along the axis of Vzz; Ir6's d orbitals hold 8.19 electrons, and dxy + dx²−y² − (dxz + dyz)/2 − dz² is +0.01, with z along the axis of Vzz; Ir7's d orbitals hold 8.19 electrons, and dxy + dx²−y² − (dxz + dyz)/2 − dz² is +0.01, with z along the axis of Vzz. These counts move charge from anions to cations, so they compare only between sites with like neighbours, and to about 0.03 electron. A positive imbalance makes Vzz more positive, but uneven p orbitals, which aren't counted, often outweigh it.", "The isomer shift is against Ir metal, from the density at the nucleus by a straight line that is fitted to the measured shifts of 7 sites. So few sites make the known error itself unsure, and five of them are complex ions, which we calculated in salts of our own choice.", "The remaining notes are on the crystal's structure and ground state.", "The ground state's band edges weren't searched for again with spin–orbit coupling, so its gap with that may be too wide.", "Without spin–orbit coupling, a narrow gap in r²SCAN of a compound of Sb, Te, Hg or Tl can be too wide as well as too narrow."]}, "run_times": {"this_property": ["r²SCAN single point with electric field gradients (24 atoms, 84 k-points): 74 s on 4 vCPUs (Intel Xeon).", "r²SCAN single point (24 atoms, 84 k-points): 73 s on 16 vCPUs (Intel Xeon).", "Together these used 24 vCPU-minutes."]}}